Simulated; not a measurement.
{"formula": "AgScS2", "space_group": "R-3m", "property": "band gap under pressure", "method": {"name": "r²SCAN, from cells of slightly less and more volume with the shape and atoms relaxed, at 0 K", "program": "dft", "known_error": "In our tests of r²SCAN on nine mostly stiff crystals without moments, the gap's dE/d ln V was on average 1.0 eV from the measured one and its dE/dP 7 meV per GPa, though a soft crystal's error per GPa can be many times that."}, "notes": ["The remaining notes are on the crystal's structure and ground state.", "r²SCAN puts Cu's and Ag's filled d levels too high, so such a compound's gap is typically 0.6 to 1.1 eV too narrow, and can close."], "caution": "Some of these results are doubtful; see the notes after them.", "values": {"gap_slope_with_pressure_meV_per_GPa": -69.6, "gap_slope_with_log_volume_eV": 4.01, "least_direct_gap_slope_with_log_volume_eV": 3.74, "hydrostatic_bulk_modulus_GPa": 57.5}, "structure": {"cell": {"a": 3.775, "c": 22.363}, "sites": [["Ag", "3a", 0, 0, 0], ["Sc", "3b", 0, 0, 0.5], ["S", "6c", 0, 0, 0.105]], "relaxed_in": "r²SCAN", "starting_structure": "a calculated one from the Alexandria database"}, "ground_state": {"method": "r²SCAN", "program": "dft", "energy_above_hull_meV_per_atom": 21, "band_gap_eV": 1.69, "magnetic_order": "none"}, "notes_on_the_results": {"notes": ["With 2% less and more volume (steps of 0.02 in ln V), and the shape and atoms relaxed, the pressure changes by +1.19 and −1.11 GPa, which is a bulk modulus of 57.5 GPa. Each 1% of volume changes a by 0.47% and c by 0.06%.", "The r²SCAN gap changes by −83 meV when squeezed and by +77 meV when stretched, so dE/d ln V is 4.01 eV and dE/dP is −69.6 meV per GPa.", "The least direct gap changes by −78 meV when squeezed and by +72 meV when stretched, so its dE/d ln V is 3.74 eV and its dE/dP is −65.0 meV per GPa.", "Its elastic constants didn't settle whether the structure is mechanically stable, and these results are for it with its symmetry kept.", "The remaining notes are on the crystal's structure and ground state.", "The crystal lies 21 meV per atom above another structure of this formula, one from Alexandria in space group C2."]}, "run_times": {"this_property": ["r²SCAN relaxation in a fixed cell, 5 runs (4 atoms, 400 k-points): from 7 s (1 step) to 16 s (3 steps) on 4 vCPUs (Intel Xeon), summing to 52 s.", "r²SCAN single point with band energies, 3 runs (4 atoms, 100 k-points, bands at 46 k-points): 6 to 8 s each on 4 vCPUs (Intel Xeon), summing to 20 s.", "Together these used 4.8 vCPU-minutes."]}}